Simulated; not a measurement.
{"formula": "Y2Ir2Sn", "space_group": "Immm", "property": "relaxed structure and formation energy", "method": {"name": "r²SCAN", "program": "our DFT code", "known_error": "On alloys and other crystals with few anions or none in our tests, it missed measured formation enthalpies by 0.05 eV per atom and volumes by 1.5% on average. Its competing phases and elements may have used any of our builds. Put on one zero, their energies agreed within 0.13 meV per atom in nine of ten, but about one magnetic run in fifty ended in another state."}, "notes": ["A learned potential took the relaxation's first steps, and DFT finished it. No distortion of lower symmetry was looked for, except any that an order of spins or orbitals brings, so the crystal may be unstable against one.", "The values with spin–orbit coupling rest on a further run, with no atom moved. All the others leave it out. In our tests on six compounds, our DFT code and VASP differed by 0.01 eV per atom on average in the coupling's effect on the formation energy.", "The hull is built from a list of measured and predicted phases of these elements, in the same method. Most of those were relaxed by a learned potential and then loosely by DFT, which in a few left the potential's cell as it was.", "In our tests the cohesive energies of 22 transition metals missed by 0.4 eV per atom on average, and a compound carries its elements' errors in proportion.", "The states at the Fermi level are averaged over about 0.1 eV.", "The formation energy is relative to hcp Y (ferromagnetic in r²SCAN, unlike the real metal; the moments lower that metal by about 40 meV per Y atom), fcc Ir and grey Sn.", "r²SCAN puts grey tin, the reference for Sn, about 0.1 eV per atom too far below white tin, the metal (against the real difference in Mehl et al., arXiv:2010.07168). So a metal's formation energy can be about 0.1 eV too high for each Sn atom, as our fit to measured intermetallics also finds, with a wide scatter. That changes its energy above the hull only where elemental Sn is a competing phase."], "values": {"formation_energy_eV_per_atom": -0.888, "energy_above_hull_meV_per_atom": 22, "cohesive_energy_eV_per_atom": 6.04, "band_gap_eV": 0.0, "states_at_fermi_level_per_eV_per_atom": 0.58, "unenhanced_sommerfeld_coefficient_mJ_per_K2_per_mol_of_atoms": 1.36, "density_g_per_cm3": 10.52, "volume_Å3_per_atom": 21.5, "magnetic_order": "none", "formation_energy_with_spin_orbit_eV_per_atom": -0.876, "band_gap_with_spin_orbit_eV": 0.0, "states_at_fermi_level_with_spin_orbit_per_eV_per_atom": 0.59, "dimensions_of_bonding": 3, "is_polar": false, "nearest_neighbours_Å": {"Ir–Ir": 2.56, "Ir–Sn": 2.72, "Y–Ir": 2.99}, "neighbours": {"Y": "6 Ir (2 at 2.99 and 4 at 3.06 Å), 4 Sn (2 at 3.31 and 2 at 3.39 Å) and 5 Y (1 at 3.46 and 4 at 3.72 Å)", "Ir": "1 Ir at 2.56 Å, 2 Sn at 2.72 Å and 6 Y (2 at 2.99 and 4 at 3.06 Å)", "Sn": "4 Ir at 2.72 Å and 8 Y (4 at 3.31 and 4 at 3.39 Å) [distorted icosahedron]"}, "lowest_mixture_of_other_formulas": [{"formula": "YIrSn", "space_group": "P-62m", "share_of_atoms": 0.6, "formation_energy_eV_per_atom": -0.91, "structure_is_by_analogy": true}, {"formula": "Y4Ir3", "space_group": "R-3m", "share_of_atoms": 0.28, "formation_energy_eV_per_atom": -0.859, "structure_is_from": "Alexandria"}, {"formula": "YIr2", "space_group": "Fd-3m", "share_of_atoms": 0.12, "formation_energy_eV_per_atom": -0.872, "structure_is_from": "the Materials Project"}], "energy_above_that_mixture_meV_per_atom": 3}, "structure": {"cell": {"a": 4.349, "b": 5.842, "c": 8.461}, "sites": [["Y", "4i", 0, 0, 0.2955], ["Ir", "4g", 0, 0.2808, 0], ["Sn", "2b", 0, 0.5, 0.5]], "relaxed_in": "r²SCAN", "before_relaxation": {"source": "a calculated one from the Alexandria database", "space_group": "Immm", "cell": {"a": 4.383, "b": 5.87, "c": 8.479}, "sites": [["Y", "4i", 0, 0, 0.2956], ["Ir", "4g", 0, 0.2796, 0], ["Sn", "2b", 0, 0.5, 0.5]]}}, "notes_on_the_results": {"notes": ["The crystal lies 22 meV per atom above another structure of this formula, one from Alexandria in space group C2/c. That structure has a formation energy of −0.910 eV per atom and 21.5 Å³ per atom, and is listed with 10 atoms in its primitive cell. On its own mesh of k-points, that structure's gap is zero in r²SCAN.", "No lower state came from starting with parallel or opposed spins."]}, "run_times": {"relaxation_and_ground_state": ["The learned potential PET-MAD, first guess at the structure, which DFT may not use (5 atoms): 14 s on 4 vCPUs (AMD EPYC).", "Our DFT code, r²SCAN single point, 9 runs: from 7 s (5 atoms, 288 k-points, light settings) to 19 s (10 atoms, 144 k-points, spin-polarised, light settings) on 4 vCPUs (AMD EPYC), summing to 1.9 min.", "Our DFT code, r²SCAN single point, 2 runs (10 atoms, 144 k-points, spin-polarised, light settings): 9 to 10 s each on 16 vCPUs (AMD EPYC).", "Our DFT code, r²SCAN relaxation (5 atoms, 432 k-points, 6 steps): 19 s on 4 vCPUs (AMD EPYC).", "Our DFT code, r²SCAN single point with band energies (5 atoms, 576 k-points, bands at 322 k-points): 20 s on 4 vCPUs (AMD EPYC).", "Our DFT code, r²SCAN single point with density of states (5 atoms, 256 k-points, 2,048-point k-mesh for the density of states): 12 s on 4 vCPUs (AMD EPYC).", "Our DFT code, r²SCAN+SOC single point with density of states (5 atoms, 256 k-points, 2,048-point k-mesh for the density of states): 24 s on 16 vCPUs (AMD EPYC).", "Together these used 23 vCPU-minutes."]}}